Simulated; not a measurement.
{"material": "amorphous SiO₂/largely crystalline HfO₂ with an oxide layer of 75% Li and 25% Na", "family": "dipole layers between amorphous silica and largely crystalline hafnia", "design": {"dopant": "Li", "codopant": "Na", "share": 25}, "added_cations_1e14_per_cm2": {"Li": 5.44, "Na": 1.81}, "method": "Learned potentials made this structure. NEP89 quenched the two films, and PET-MAD relaxed them, and then, with every mass set to 25 u, melted the middle of the stack at 5000 K, held it at 3200 K for 4.5 ps, cooled it to 1400 K in 9 ps and then to 100 K, and relaxed it. r²SCAN at 500 eV (PAW, Γ point, dipole correction) then relaxed it for up to 12 steps, towards 0.12 eV/Å. Atoms tagged 0 stayed where the potentials put them, and those tagged 2 moved as one body. The undoped stacks' and crystalline oxides' values were calculated beforehand in the DFT code, with the same PAW files. A threshold shift is the vacuum step of a blank, which is the same stack with a layer of HfO₂, less this stack's.", "check_against_measurements": "This method missed its check: for six elements, differences between mean shifts were 0.32 V off, where 0.25 was allowed and predicting no change gives 0.44. That supports a large change's direction, and not its size. The other quantities are unchecked. No measured shift was compared for Li. No measured shift was compared for Na.", "limits": "There is no silicon channel, gate metal or fixed charge, and the layer was put at the interface by hand. The potentials have no explicit long-range electrostatics. PET-MAD's energies favour large dipoles more than r²SCAN's do, so it probably exaggerates differences between layers. The slab's free faces can set its gap. The melt's height is fixed by an assumed volume for each oxide, which the added thickness mostly repeats.", "note": "This is one small glass. Its step scatters from glass to glass by 0.6 to 1.2 V, depending on the layer, so only the mean of many is a prediction. A state's shares are as the DFT code divides it among the atoms, and another division would give other shares.", "zero_of_the_shifts": "The blank only adds HfO₂ to HfO₂, which should shift nothing, yet its vacuum step lies 0.26 ± 0.05 V from that of the stack with no layer, for an unknown cause. So the zero of these shifts is unsure by about that much, and those from the blank were mostly more negative than the measured ones.", "threshold_shift_of_all_cells_V": {"mean": -1.028, "standard_error": 0.078, "cells": 127, "mean_from_the_stack_with_no_layer": -0.762}, "r2SCAN": {"vacuum_step_hafnia_less_silica_eV": -0.99, "slab_gap_eV": 4.561, "highest_filled_state_shares": {"O": 0.95, "Si": 0.0, "Hf": 0.05, "Na": 0.0, "Li": 0.0}, "lowest_empty_state_shares": {"O": 0.39, "Si": 0.0, "Hf": 0.6, "Na": 0.0, "Li": 0.0}, "threshold_shift_V": -0.635, "largest_force_left_eV_per_angstrom": 0.232, "dopants": {"Li": {"effective_coordination_number": 3.29, "oxygen_bond_angstrom": 1.964, "share_of_its_oxygens_on_Si": 0.26, "share_of_its_oxygens_on_Hf": 0.84}, "Na": {"effective_coordination_number": 4.43, "oxygen_bond_angstrom": 2.488, "share_of_its_oxygens_on_Si": 0.44, "share_of_its_oxygens_on_Hf": 0.56}}, "Si_O_Si_bridges": 44, "oxygens_on_one_Si": 8, "O_O_bonds": 0}, "structure_from_the_learned_potentials": {"cell_angstrom": [10.5, 10.5, 28.0], "elements": "O Si O O O O O O O O O O O Si Si Si O O Si Si O O O O Si Si O Si Si O Si O Si O O O O Si O Si Si O O O Si O O O O O Si O O O O O O O Si O Si O Si O O Si Si Si Si O O O O Hf O O O Hf O O O Hf O O Hf O O Hf Hf O O Hf O O O O Hf O O O O Hf Hf O Hf O Hf Hf O Hf O O O Hf O O Hf O O Hf O O O Hf Hf O Hf O O O O Hf Hf O O Hf O O O O O Hf O O Na Li Li O Li O Na O Li Li O Li", "tags": "100110001110111100110010000011100110110001111101011010011110000111001100121121222111221122211111122121222221211212221121221121112212211221112221111111111111", "positions_angstrom": [[6.332, 0.791, 12.472], [8.002, 7.991, 6.202], [7.133, 3.147, 7.573], [7.73, 6.837, 9.712], [0.072, 7.131, 13.062], [8.863, 3.274, 5.665], [6.727, 7.056, 5.815], [1.797, 2.548, 8.652], [0.534, 9.599, 11.749], [10.488, 4.466, 13.318], [1.678, 6.781, 10.882], [3.029, 1.208, 6.738], [2.221, 5.829, 13.425], [6.727, 0.349, 10.981], [9.053, 4.169, 10.783], [1.602, 7.024, 12.495], [7.755, 9.486, 5.54], [6.931, 1.698, 5.316], [1.497, 4.425, 13.897], [4.027, 3.183, 14.001], [6.109, 5.636, 7.948], [7.339, 0.576, 7.676], [10.471, 3.474, 10.373], [2.779, 5.827, 8.553], [5.842, 5.8, 6.361], [6.678, 1.872, 8.443], [9.803, 2.257, 8.121], [6.895, 0.259, 6.118], [4.246, 9.275, 9.851], [7.556, 1.655, 14.862], [9.589, 5.807, 13.02], [10.271, 7.116, 8.333], [10.006, 3.238, 6.802], [2.279, 0.411, 13.176], [5.344, 6.273, 12.869], [5.298, 10.439, 6.12], [1.316, 4.287, 15.461], [5.034, 5.081, 11.878], [10.113, 4.796, 7.248], [2.876, 5.554, 6.954], [8.895, 7.682, 8.991], [6.075, 4.986, 10.617], [8.189, 4.379, 9.426], [5.759, 9.714, 10.379], [9.879, 10.119, 10.768], [8.387, 0.104, 11.362], [8.03, 8.326, 7.786], [3.649, 5.228, 11.014], [1.516, 6.285, 6.369], [4.197, 1.695, 14.648], [2.118, 9.768, 12.092], [4.183, 9.732, 8.285], [6.916, 1.663, 10.017], [0.881, 2.665, 6.153], [4.234, 6.1, 6.23], [9.414, 8.864, 9.922], [2.483, 3.25, 13.415], [3.091, 9.962, 10.785], [3.042, 6.369, 10.055], [3.01, 3.944, 6.76], [10.464, 6.344, 6.909], [6.355, 4.455, 5.546], [4.367, 0.51, 7.323], [8.439, 6.107, 14.08], [0.11, 0.854, 10.038], [6.953, 5.456, 9.362], [2.219, 2.569, 7.072], [7.271, 3.165, 5.96], [0.345, 2.287, 9.346], [4.038, 7.671, 9.933], [9.401, 7.14, 5.903], [5.075, 1.674, 8.226], [7.466, 7.697, 18.906], [9.243, 10.219, 22.256], [5.755, 7.279, 16.725], [8.396, 10.406, 17.425], [5.743, 8.755, 20.863], [9.167, 6.408, 18.511], [2.243, 0.978, 20.676], [2.244, 3.503, 20.865], [7.494, 1.012, 22.632], [8.117, 1.704, 12.992], [9.763, 0.919, 13.637], [5.671, 9.81, 17.551], [7.492, 7.637, 21.153], [3.991, 6.263, 22.624], [4.185, 4.153, 15.312], [0.784, 8.674, 17.422], [2.244, 10.22, 22.258], [3.994, 9.071, 22.684], [9.241, 0.972, 20.673], [2.544, 0.413, 15.107], [7.974, 9.242, 15.16], [9.726, 2.053, 16.703], [3.797, 9.489, 15.368], [5.096, 4.501, 18.047], [9.243, 1.238, 18.581], [3.993, 1.013, 22.628], [2.243, 8.753, 20.865], [2.476, 8.339, 12.818], [5.744, 6.229, 20.671], [0.599, 3.566, 17.12], [3.993, 2.388, 21.157], [9.243, 3.498, 20.868], [5.743, 4.972, 22.253], [7.49, 3.822, 22.683], [3.992, 7.639, 21.154], [9.191, 0.414, 15.466], [7.492, 9.071, 22.679], [5.827, 6.26, 18.538], [2.287, 7.522, 16.799], [0.494, 3.82, 22.683], [2.211, 1.886, 16.708], [5.744, 10.221, 22.256], [9.245, 8.75, 20.865], [0.49, 6.261, 22.633], [7.297, 8.793, 17.028], [0.646, 10.023, 15.755], [9.246, 6.222, 20.672], [2.094, 1.002, 18.621], [2.237, 6.227, 20.674], [3.994, 3.822, 22.682], [0.465, 7.382, 19.015], [4.054, 8.553, 17.175], [0.493, 7.633, 21.158], [7.536, 5.194, 18.391], [3.708, 3.449, 17.205], [2.25, 4.422, 17.963], [0.494, 9.069, 22.684], [7.492, 6.264, 22.624], [2.678, 9.798, 17.92], [2.243, 4.971, 22.256], [7.492, 2.385, 21.158], [4.133, 7.413, 18.956], [3.893, 2.057, 18.819], [0.494, 2.385, 21.157], [5.743, 3.505, 20.862], [9.854, 4.998, 17.336], [4.978, 3.659, 12.755], [0.504, 2.396, 18.988], [5.746, 0.979, 20.676], [9.243, 4.97, 22.256], [0.491, 1.01, 22.628], [8.318, 3.312, 11.927], [8.004, 4.542, 15.868], [5.78, 0.689, 14.431], [5.787, 0.788, 18.797], [9.362, 7.782, 16.962], [6.616, 3.628, 18.7], [0.329, 10.325, 18.609], [3.997, 6.545, 14.662], [7.516, 2.118, 19.048], [2.272, 6.26, 18.706], [6.896, 6.885, 13.401], [9.242, 5.638, 11.45], [9.212, 7.711, 14.931]]}, "structure_after_r2SCAN": {"cell_angstrom": [10.5, 10.5, 28.0], "elements": "O Si O O O O O O O O O O O Si Si Si O O Si Si O O O O Si Si O Si Si O Si O Si O O O O Si O Si Si O O O Si O O O O O Si O O O O O O O Si O Si O Si O O Si Si Si Si O O O O Hf O O O Hf O O O Hf O O Hf O O Hf Hf O O Hf O O O O Hf O O O O Hf Hf O Hf O Hf Hf O Hf O O O Hf O O Hf O O Hf O O O Hf Hf O Hf O O O O Hf Hf O O Hf O O O O O Hf O O Na Li Li O Li O Na O Li Li O Li", "tags": "100110001110111100110010000011100110110001111101011010011110000111001100121121222111221122211111122121222221211212221121221121112212211221112221111111111111", "positions_angstrom": [[6.526, 0.802, 12.511], [8.002, 7.991, 6.202], [7.133, 3.147, 7.573], [7.741, 6.844, 9.717], [0.229, 7.156, 13.044], [8.863, 3.274, 5.665], [6.727, 7.056, 5.815], [1.797, 2.548, 8.652], [0.684, 9.661, 11.764], [10.732, 4.478, 13.253], [1.774, 6.906, 10.804], [3.029, 1.208, 6.738], [2.45, 5.888, 13.238], [6.866, 0.378, 10.994], [9.117, 4.198, 10.771], [1.732, 7.092, 12.414], [7.755, 9.486, 5.54], [6.931, 1.698, 5.316], [1.725, 4.569, 13.878], [4.317, 3.296, 14.012], [6.109, 5.636, 7.948], [7.339, 0.576, 7.676], [10.492, 3.414, 10.388], [2.779, 5.827, 8.553], [5.842, 5.8, 6.361], [6.678, 1.872, 8.443], [9.803, 2.257, 8.121], [6.895, 0.259, 6.118], [4.345, 9.31, 9.856], [8.112, 2.066, 14.939], [9.777, 5.797, 13.007], [10.271, 7.116, 8.333], [10.006, 3.238, 6.802], [2.569, 0.428, 13.267], [5.471, 6.338, 12.802], [5.298, 10.439, 6.12], [1.494, 4.829, 15.416], [5.123, 5.149, 11.819], [10.113, 4.796, 7.248], [2.876, 5.554, 6.954], [8.895, 7.682, 8.991], [6.136, 4.956, 10.563], [8.275, 4.42, 9.4], [5.856, 9.765, 10.383], [9.995, 10.094, 10.762], [8.518, 0.134, 11.322], [8.03, 8.326, 7.786], [3.737, 5.292, 10.956], [1.516, 6.285, 6.369], [4.609, 1.798, 14.558], [2.268, 9.855, 12.142], [4.183, 9.732, 8.285], [6.968, 1.691, 10.012], [0.881, 2.665, 6.153], [4.234, 6.1, 6.23], [9.488, 8.811, 9.966], [2.7, 3.308, 13.659], [3.218, 10.002, 10.812], [3.129, 6.429, 10.007], [3.01, 3.944, 6.76], [10.464, 6.344, 6.909], [6.355, 4.455, 5.546], [4.367, 0.51, 7.323], [8.692, 6.05, 14.138], [0.212, 0.779, 9.943], [7.002, 5.455, 9.333], [2.219, 2.569, 7.072], [7.271, 3.165, 5.96], [0.359, 2.254, 9.334], [4.158, 7.7, 9.894], [9.401, 7.14, 5.903], [5.075, 1.674, 8.226], [8.142, 8.115, 18.879], [9.958, 10.654, 22.227], [6.435, 7.66, 16.695], [9.106, 10.718, 17.452], [6.458, 9.191, 20.833], [9.832, 6.764, 18.522], [2.958, 1.414, 20.647], [2.958, 3.939, 20.835], [8.208, 1.448, 22.602], [8.285, 1.802, 13.035], [10.025, 1.065, 13.47], [6.289, 10.203, 17.483], [8.207, 8.072, 21.123], [4.706, 6.699, 22.594], [4.629, 4.286, 15.26], [1.346, 9.006, 17.347], [2.958, 10.656, 22.228], [4.709, 9.506, 22.654], [9.956, 1.408, 20.644], [3.093, 0.565, 15.185], [8.56, 9.589, 15.155], [10.373, 2.403, 16.653], [4.439, 9.607, 15.128], [5.804, 4.918, 17.942], [9.94, 1.605, 18.544], [4.708, 1.448, 22.598], [2.958, 9.189, 20.836], [2.608, 8.386, 12.817], [6.458, 6.665, 20.642], [1.293, 3.91, 17.114], [4.708, 2.824, 21.128], [9.958, 3.934, 20.838], [6.458, 5.408, 22.224], [8.205, 4.258, 22.653], [4.706, 8.075, 21.125], [9.752, 0.764, 15.403], [8.207, 9.506, 22.65], [6.514, 6.66, 18.524], [2.906, 7.897, 16.805], [1.209, 4.255, 22.653], [2.816, 2.313, 16.699], [6.459, 10.657, 22.227], [9.959, 9.185, 20.835], [1.205, 6.696, 22.603], [7.933, 9.168, 17.02], [1.14, 10.345, 15.702], [9.961, 6.658, 20.642], [2.789, 1.342, 18.577], [2.952, 6.663, 20.644], [4.708, 4.258, 22.653], [1.123, 7.794, 18.989], [4.729, 8.889, 17.082], [1.207, 8.069, 21.128], [8.177, 5.593, 18.584], [4.404, 3.796, 17.22], [2.944, 4.844, 17.85], [1.208, 9.505, 22.655], [8.207, 6.699, 22.594], [3.354, 10.357, 17.415], [2.957, 5.407, 22.226], [8.207, 2.821, 21.128], [4.817, 7.874, 18.912], [4.586, 2.427, 18.8], [1.208, 2.82, 21.127], [6.458, 3.94, 20.833], [10.487, 5.171, 17.667], [5.091, 3.727, 12.657], [1.231, 2.729, 18.962], [6.46, 1.414, 20.646], [9.958, 5.406, 22.227], [1.206, 1.446, 22.599], [8.353, 3.389, 11.929], [8.79, 4.269, 15.872], [5.753, 0.308, 14.177], [6.482, 1.199, 18.758], [10.016, 8.041, 16.881], [7.262, 4.028, 18.729], [1.086, 10.653, 18.586], [4.017, 7.215, 14.373], [8.239, 2.521, 18.994], [2.913, 6.68, 18.652], [6.963, 6.444, 13.742], [9.389, 5.655, 11.44], [9.606, 7.887, 14.83]]}, "run_times": ["melt and quench of 2 cells with the learned potential PET-MAD, 64 runs (156 atoms): 2,222 to 4,991 s each on 4 vCPUs (AMD EPYC, Intel Xeon).", "r²SCAN relaxation, 127 runs (156 atoms): 95 to 758 s each on 16 vCPUs (AMD EPYC, Intel Xeon).", "HSE06 single point, 4 runs (156 atoms): 324 to 595 s each on 16 vCPUs (AMD EPYC, Intel Xeon)."]}